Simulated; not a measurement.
{"formula": "La2Au6In", "space_group": "P-3m1", "property": "relaxed structure and formation energy", "method": {"name": "r²SCAN", "program": "dft", "known_error": "On alloys and other crystals with few anions or none in our tests, it missed measured formation enthalpies by 0.05 eV per atom and volumes by 1.5% on average. Its competing phases and elements may have used any of our builds. Put on one zero, their energies agreed within 0.13 meV per atom in nine of ten, but about one magnetic run in fifty ended in another state."}, "notes": ["A learned potential took the relaxation's first steps, and DFT finished it. No distortion of lower symmetry was looked for, except any that an order of spins or orbitals brings, so the crystal may be unstable against one.", "The values with spin–orbit coupling rest on a further run, with no atom moved. All the others leave it out.", "The hull is built from a list of measured and predicted phases of these elements, in the same method. Most of those were relaxed by a learned potential and then loosely by DFT, which in a few left the potential's cell as it was.", "In our tests the cohesive energies of 22 transition metals missed by 0.4 eV per atom on average, and a compound carries its elements' errors in proportion.", "The states at the Fermi level are averaged over about 0.1 eV.", "The formation energy is relative to double hcp La, fcc Au and tetragonal In.", "Our list of phases has no other structure of this formula, so none was compared."], "structure": {"cell": {"a": 6.467, "c": 5.629}, "sites": [["La", "2d", "1/3", "2/3", 0.1689], ["Au", "6i", 0.186, 0.814, 0.6756], ["In", "1a", 0, 0, 0]], "relaxed_in": "r²SCAN", "before_relaxation": {"source": "a calculated one from the Alexandria database", "space_group": "P-3m1", "cell": {"a": 6.555, "c": 5.603}, "sites": [["La", "2d", "1/3", "2/3", 0.1709], ["Au", "6i", 0.1866, 0.8134, 0.6777], ["In", "1a", 0, 0, 0]]}}, "values": {"formation_energy_eV_per_atom": -0.7, "energy_above_hull_meV_per_atom": 42, "cohesive_energy_eV_per_atom": 4.12, "band_gap_eV": 0.0, "states_at_fermi_level_per_eV_per_atom": 0.46, "unenhanced_sommerfeld_coefficient_mJ_per_K2_per_mol_of_atoms": 1.09, "density_g_per_cm3": 12.82, "volume_Å3_per_atom": 22.66, "magnetic_order": "none", "formation_energy_with_spin_orbit_eV_per_atom": -0.702, "band_gap_with_spin_orbit_eV": 0.0, "states_at_fermi_level_with_spin_orbit_per_eV_per_atom": 0.46, "dimensions_of_bonding": 3, "is_polar": false, "nearest_neighbours_Å": {"Au–In": 2.77, "La–Au": 3.23}, "neighbours": {"La": "12 Au (3 at 3.23, 3 at 3.30 and 6 at 3.36 Å)", "Au": "1 In at 2.77 Å, 4 Au (2 at 2.86 and 2 at 2.87 Å) and 4 La (1 at 3.23, 1 at 3.30 and 2 at 3.36 Å)", "In": "6 Au at 2.77 Å [octahedron, angles 81 to 99°]"}, "shortest_distances_of_other_pairs_Å": {"La–In": 3.85}, "lowest_mixture_of_other_formulas": [{"formula": "La4Au10In3", "space_group": "Cmce", "share_of_atoms": 0.578, "formation_energy_eV_per_atom": -0.781, "structure_is_by_analogy": true}, {"formula": "La14Au51", "space_group": "P-6", "share_of_atoms": 0.358, "formation_energy_eV_per_atom": -0.712, "structure_is_from": "the Materials Project"}, {"formula": "LaAu5In", "space_group": "P4/nmm", "share_of_atoms": 0.064, "formation_energy_eV_per_atom": -0.573, "structure_is_by_analogy": true}], "energy_above_that_mixture_meV_per_atom": 42}, "notes_on_the_results": {"notes": ["The relaxed crystal is itself among the listed phases, one from Alexandria.", "No lower state came from starting with parallel or opposed spins."]}, "run_times": {"relaxation_and_ground_state": ["The learned potential PET-MAD, first guess at the structure, which DFT may not use (9 atoms): 14 s on 4 vCPUs (AMD EPYC).", "r²SCAN single point, 8 runs (9 atoms): from 10 s (180 k-points, light settings) to 25 s (180 k-points, spin-polarised, light settings) on 4 vCPUs (AMD EPYC), summing to 2.2 min.", "r²SCAN single point, 4 runs (18 atoms, spin-polarised, light settings): from 14 s to 25 s (both of those: 144 k-points) on 16 vCPUs (AMD EPYC), summing to 73 s.", "r²SCAN relaxation (9 atoms, 180 k-points, 5 steps): 9 s on 16 vCPUs (AMD EPYC).", "r²SCAN single point with band energies (9 atoms, 252 k-points, bands at 148 k-points): 12 s on 16 vCPUs (AMD EPYC).", "r²SCAN single point with density of states (9 atoms, 5×5×5 k-mesh, 10×10×10 k-mesh for the density of states): 11 s on 16 vCPUs (AMD EPYC).", "r²SCAN+SOC single point with density of states (9 atoms, 5×5×5 k-mesh, 10×10×10 k-mesh for the density of states): 23 s on 16 vCPUs (AMD EPYC).", "Together these used 44 vCPU-minutes."]}}